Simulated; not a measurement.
{"formula": "Ba2HgTe2F2", "space_group": "P-4m2", "property": "spin–orbit splittings at the band edges", "method": {"name": "r²SCAN with spin–orbit coupling", "program": "dft", "known_error": "In our tests on 11 semiconductors with no atom heavier than tellurium, r²SCAN's split-off energies were typically 5% under the measured ones (in Carrier and Wei, arXiv:cond-mat/0403409), while its gaps are usually too narrow, and its spin splittings have had only one test against measurement (Sakano et al., arXiv:1205.3005)."}, "notes": ["The bands, and so the gap, were made self-consistent with spin–orbit coupling, with no atom moved.", "Coordinates of k are in the reciprocal axes of the conventional cell.", "The remaining notes are on the crystal's structure and ground state.", "The gap in r²SCAN+rVV10 is typically 20 to 30% too narrow, by our tests.", "With spin–orbit coupling a gap in r²SCAN+rVV10 is usually too narrow, so it needn't be nearer the real one than the gap without."], "caution": "Some of these results are doubtful; see the notes after them.", "structure": {"cell": {"a": 4.534, "c": 9.459}, "sites": [["Ba", "2g", 0, 0.5, 0.3528], ["Hg", "1a", 0, 0, 0], ["Te", "2g", 0, 0.5, 0.8179], ["F", "1c", 0.5, 0.5, 0.5], ["F", "1d", 0, 0, 0.5]], "relaxed_in": "r²SCAN+rVV10", "starting_structure": "a calculated one from the Open Quantum Materials Database"}, "values": {"r²SCAN_gap_without_the_coupling_eV": 1.5, "r²SCAN_gap_with_the_coupling_eV": 1.28, "valence_top_at": "near k = (0.01, 0, 0)", "conduction_bottom_at": "near k = (0.01, 0, 0)", "valence_spin_splitting_meV": 9, "valence_spin_splitting_coefficient_α_eV_Å": 0.3, "conduction_spin_splitting_meV": 8, "conduction_spin_splitting_coefficient_α_eV_Å": 0.29}, "ground_state": {"method": "r²SCAN+rVV10", "program": "dft", "energy_above_hull_meV_per_atom": 0, "magnetic_order": "none"}, "notes_on_the_results": {"notes": ["Without the coupling, the valence edge at Γ has three levels within 573 meV. With it, the second pair of levels there lies 294 meV lower than the first, and the third 962 meV lower. The closest fit to one threefold level has a split-off energy of 630 meV. That doesn't count as a value, since levels so far apart may be unrelated, and fit by chance.", "Without the coupling, the conduction edge isn't a threefold level that lies clear of the other bands, so it gets no split-off energy.", "Spins at the valence edge: the band's two branches lie 8.7 meV apart. The edge lies 0.014 Å⁻¹ from Γ, where time reversal makes them meet, and 2.0 meV higher than the band there. Near Γ they part by 2αk, with a linear coefficient α of 0.30 eV Å across [0 0 1] and next to nothing along it. The two branches carry next to no spin.", "Spins at the conduction edge: the band's two branches lie 8.5 meV apart. The edge lies 0.014 Å⁻¹ from Γ, where time reversal makes them meet, and under 1 meV lower than the band there. Near Γ they part by 2αk, with a linear coefficient α of 0.29 eV Å across [0 0 1] and next to nothing along it. The spins turn the opposite way to k as k goes round the point, in Dresselhaus's pattern. Their component along any one axis makes up at most 50% of their squared length, with each direction of k weighted by its splitting squared. Rashba's pattern makes up 0% of the spins' squared length, with the same weights."]}, "run_times": {"this_property": ["r²SCAN single point, 2 runs (7 atoms): 15 s (75 k-points) and 19 s (192 k-points) on 4 vCPUs (Intel Xeon).", "r²SCAN single point with band energies, 2 runs (7 atoms, 75 k-points): 11 s (bands at 58 k-points) and 13 s (bands at 3 k-points) on 4 vCPUs.", "r²SCAN+SOC single point with band energies (7 atoms, 75 k-points, with a search for the band edges over many further k-points): 46 s on 16 vCPUs (Intel Xeon).", "Together these used 16 vCPU-minutes."]}}